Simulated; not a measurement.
{"formula": "Fe2CoIr9", "space_group": "P4/mmm", "property": "relaxed structure and formation energy", "method": {"name": "r²SCAN", "program": "dft", "known_error": "On magnetic metals in our tests, it missed measured formation enthalpies by 0.08 eV per atom and volumes by 2% on average. Its competing phases and elements may have used any of our builds. Put on one zero, their energies agreed within 0.13 meV per atom in nine of ten, but about one magnetic run in fifty ended in another state."}, "notes": ["A learned potential took the relaxation's first steps, and DFT finished it. No distortion of lower symmetry was looked for, except any that an order of spins or orbitals brings, so the crystal may be unstable against one.", "The values with spin–orbit coupling rest on a further run, with no atom moved and the spins started along c. All the others leave it out.", "The hull is built from a list of measured and predicted phases of these elements, in the same method. Most of those were relaxed by a learned potential and then loosely by DFT, which in a few left the potential's cell as it was.", "In our tests the cohesive energies of 22 transition metals missed by 0.4 eV per atom on average, and a compound carries its elements' errors in proportion.", "The states at the Fermi level are averaged over about 0.1 eV.", "A label such as Ir1 counts that element's sites, in the structure's order.", "The formation energy is relative to ferromagnetic bcc Fe, ferromagnetic fcc Co (lower in r²SCAN than its usual form) and fcc Ir.", "Our list of phases has no other structure of this formula, so none was compared.", "r²SCAN puts the magnetic metals Cr, Fe and Co too low in energy beside many of their compounds, so one that has been made can seem unstable, most of all where that element is among its competing phases. In our tests, the formation energies of CoSb, Co₂P, Zr₂Co, HfCo₂, FeGe, FeSi and Cr₃Si lay about 0.1 to 0.2 eV per atom above measured ones, but those of Pt's alloys with Cr or Fe (CrPt₃, FePt, FePt₃ and Fe₃Pt) lay about as far below.", "r²SCAN can give a metal moments that are too large, or that the real one lacks, and can choose the wrong order."], "values": {"formation_energy_eV_per_atom": -0.044, "energy_above_hull_meV_per_atom": 43, "cohesive_energy_eV_per_atom": 6.56, "band_gap_eV": 0.0, "states_at_fermi_level_per_eV_per_atom": 0.8, "unenhanced_sommerfeld_coefficient_mJ_per_K2_per_mol_of_atoms": 1.88, "density_g_per_cm3": 19.19, "volume_Å3_per_atom": 13.71, "magnetic_order": "antiferromagnetic", "kind_of_order_is_decided_in_this_method": true, "net_moment_μB_per_formula_unit": 0.0, "formation_energy_with_spin_orbit_eV_per_atom": -0.05, "band_gap_with_spin_orbit_eV": 0.0, "states_at_fermi_level_with_spin_orbit_per_eV_per_atom": 0.85, "dimensions_of_bonding": 3, "is_polar": false, "nearest_neighbours_Å": {"Co–Ir": 2.67, "Ir–Ir": 2.67, "Fe–Ir": 2.68}, "neighbours": {"Fe": "12 Ir (4 at 2.68 and 8 at 2.69 Å) [cuboctahedron]", "Co": "12 Ir (8 at 2.67 and 4 at 2.69 Å) [cuboctahedron]", "Ir1": "8 Ir at 2.67 Å and 4 Co at 2.69 Å [cuboctahedron]", "Ir2": "4 Fe at 2.68 Å and 8 Ir at 2.69 Å [cuboctahedron]", "Ir3": "8 Ir at 2.69 Å and 4 Fe at 2.69 Å [cuboctahedron]", "Ir4": "2 Co at 2.67 Å, 8 Ir (2 at 2.67 and 6 at 2.69 Å) and 2 Fe at 2.69 Å [cuboctahedron]"}, "shortest_distances_of_other_pairs_Å": {"Fe–Fe": 3.78, "Fe–Co": 3.78, "Co–Co": 3.81}, "lowest_mixture_of_other_formulas": [{"formula": "FeIr7", "space_group": "Fm-3m", "share_of_atoms": 0.857, "formation_energy_eV_per_atom": -0.071, "structure_is_from": "Alexandria"}, {"formula": "Fe3Co4", "space_group": "I4/mmm", "share_of_atoms": 0.139, "formation_energy_eV_per_atom": -0.189, "structure_is_from": "Alexandria"}, {"formula": "Co", "share_of_atoms": 0.004}], "energy_above_that_mixture_meV_per_atom": 43}, "structure": {"cell": {"a": 3.809, "c": 11.338}, "sites": [["Fe", "2g", 0, 0, 0.3333], ["Co", "1a", 0, 0, 0], ["Ir", "1c", 0.5, 0.5, 0], ["Ir", "2e", 0, 0.5, 0.5], ["Ir", "2h", 0.5, 0.5, 0.3327], ["Ir", "4i", 0, 0.5, 0.1655]], "relaxed_in": "r²SCAN", "before_relaxation": {"source": "a calculated one from the Alexandria database", "space_group": "P4/mmm", "cell": {"a": 3.815, "c": 11.454}, "sites": [["Fe", "2g", 0, 0, 0.3297], ["Co", "1a", 0, 0, 0], ["Ir", "1c", 0.5, 0.5, 0], ["Ir", "2e", 0, 0.5, 0.5], ["Ir", "2h", 0.5, 0.5, 0.333], ["Ir", "4i", 0, 0.5, 0.1666]]}}, "run_times": {"relaxation_and_ground_state": ["The learned potential PET-OMat, first guess at the structure, which DFT may not use (12 atoms): 10 s on 4 vCPUs (AMD EPYC).", "r²SCAN single point, 6 runs (12 atoms): from 12 s (256 k-points, light settings) to 37 s (256 k-points, spin-polarised, light settings) on 4 vCPUs (AMD EPYC), summing to 2.3 min.", "r²SCAN single point, 12 runs (spin-polarised): from 12 s (24 atoms, 128 k-points, light settings) to 40 s (24 atoms, 294 k-points) on 16 vCPUs (AMD EPYC), summing to 3.5 min.", "r²SCAN relaxation, 2 runs (spin-polarised): 20 s (12 atoms, 256 k-points, 6 steps) and 30 s (24 atoms, 128 k-points, 4 steps) on 16 vCPUs (AMD EPYC).", "r²SCAN single point with band energies (24 atoms, 294 k-points, bands at 72 k-points, spin-polarised): 92 s on 16 vCPUs (Intel Xeon).", "r²SCAN single point with density of states (24 atoms, 64 k-points, 512-point k-mesh for the density of states, spin-polarised): 36 s on 16 vCPUs (AMD EPYC).", "r²SCAN+SOC single point with density of states (24 atoms, 64 k-points, 512-point k-mesh for the density of states): 2.0 min on 16 vCPUs (AMD EPYC).", "Together these used 2.4 vCPU-hours."]}}